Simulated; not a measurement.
{"formula": "TaCoIr2", "space_group": "P4/mmm", "property": "Bader charges", "method": {"name": "r²SCAN, with Bader's analysis of the density", "program": "our DFT code", "known_error": "In our tests on over 100 crystals, our DFT code's and VASP's mean charges of an element differed by 0.01 e in the median, and by about 0.3 e at most, in perchlorates, where our DFT code's match a calculation with all the electrons."}, "notes": ["A Bader charge is not an oxidation state: in a salt it's usually smaller, and in an alloy it also counts how the atoms share the space.", "Our own script averages the atoms' charges, and gives any maximum of the density on a bond between two like atoms of a non-metal or metalloid to those atoms.", "Electrons between the atoms, as in an electride, count as an atom's unless the density has a maximum there.", "The values leave out spin–orbit coupling.", "The remaining notes are on the crystal's structure and ground state.", "r²SCAN puts the magnetic metals Cr, Fe and Co too low in energy beside many of their compounds, so one that has been made can seem unstable, most of all where that element is among its competing phases."], "caution": "The crystal's structure or ground state is in some doubt; see the notes after the results.", "values": {"mean_charges_e": {"Ta": 1.67, "Co": 0.16, "Ir": -0.91}, "mean_basin_volumes_Å3": {"Ta": 11.5, "Co": 10.6, "Ir": 17.1}}, "structure": {"cell": {"a": 3.882, "c": 3.739}, "sites": [["Ta", "1a", 0, 0, 0], ["Co", "1c", 0.5, 0.5, 0], ["Ir", "2e", 0, 0.5, 0.5]], "relaxed_in": "r²SCAN", "starting_structure": "a calculated one from the Alexandria database"}, "ground_state": {"method": "r²SCAN", "program": "our DFT code", "energy_above_hull_meV_per_atom": 5, "magnetic_order": "antiferromagnetic"}, "notes_on_the_results": {"notes": ["The remaining notes are on the crystal's structure and ground state.", "Only some starts reach its moments, and DFT often gives such a metal moments that the real one lacks, so this one's may not be real."]}, "run_times": {"this_property": ["Our DFT code, r²SCAN single point with Bader charges (8 atoms, 784 k-points, spin-polarised): 1.7 min on 4 vCPUs (AMD EPYC)."]}}